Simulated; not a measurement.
{"formula": "Y3Fe5O12", "space_group": "Ia-3d", "property": "the elastic constants, and the bulk, shear and Young's moduli", "method": {"name": "small strains, starting from the crystal as relaxed in PBE+U (U = 3.5 eV on Fe)", "program": "our DFT code", "run_in": "PBE+U", "as_run": ["Our DFT code strained the relaxed crystal, in PBE+U."], "in_general": "The cell is strained slightly along each independent direction, its atoms are relaxed, and the elastic constants are read from the stresses, in the ground state's own method and magnetic order. The moduli are Hill's means for a dense polycrystal at 0 K. They say how a perfect crystal gives at first, and nothing of when it yields or breaks. Our DFT code, VASP or ABINIT gives the forces and stresses, and our own scripts fit the constants to them. Outside our DFT code they also relax the atoms, and they correct VASP's stress for its cutoff."}, "notes": ["Our DFT code strained the relaxed crystal, in PBE+U."], "values": {"bulk_modulus_in_GPa": 146, "shear_modulus_in_GPa": 68, "Young's_modulus_in_GPa": 177}, "structure": {"cell": {"a": 12.493}, "sites": [["Y", "24c", 0.125, 0, 0.25], ["Fe", "16a", 0, 0, 0], ["Fe", "24d", 0.375, 0, 0.25], ["O", "96h", 0.0263, 0.0569, 0.6511]], "relaxed_in": "PBE+U (U = 3.5 eV on Fe)", "starting_structure": "a measured one from the Crystallography Open Database"}, "notes_on_the_results": {"notes": ["Elastic constants in GPa (atoms relaxed under strains of about 1%): C₁₁ = 237, C₁₂ = 101, C₄₄ = 68.1.", "A polycrystal, by Hill's mean: bulk modulus 146 GPa, shear modulus 68.2 GPa, Young's modulus 177 GPa, Poisson's ratio 0.30."]}, "run_times": {"this_calculation": ["Our DFT code, PBE+U relaxation in a fixed cell for the elastic constants, 3 runs (80 atoms, 3×3×3 k-mesh, spin-polarised): from 62 s (2 steps) to 13 min (6 steps) on 16 vCPUs (AMD EPYC), summing to 20 min."]}}